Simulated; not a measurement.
{"film": "NiSi2", "face": "NiSi₂(111)", "precursor": "NiCp(NO)", "co_reactants": ["Si2H6"], "abbreviations": {"CpH": "cyclopentadiene, C5H6", "Cp": "cyclopentadienyl, C5H5"}, "about": "A calculated cycle of thermal atomic layer deposition (ALD), in growth on one face of the film itself, so it says nothing of nucleation on another material. Its values are calculated, and use a measurement only where they say so. The precursor and the process may never have been tried, and volatility wasn't calculated. * marks an adsorbed species, (g) a gas and (s) a solid. Formulas show which atoms are joined, and no multiple bonds.", "caveat": "In rev-vdW-DF2's tests of this slab with Cl, CO and an adatom, a finer k-mesh than the energies' moved an energy of adsorption by up to 0.02 eV (2.5%), a wider cell (where the site was the same) by 0.009 eV (1.1%), and more held layers by 0.01 eV (1.2%), where the percentages are of those energies' mean size.", "series": ["Thermal ALD on NiSi₂(111) with Si2H6, in which the metal's precursor changes", "Thermal ALD on NiSi₂(111) from NiCp(NO), in which the co-reactant changes", "Thermal ALD from NiCp(NO) and Si2H6, in which the film or its face changes"], "conditions": "NiCp(NO) at 10 Pa for 2 s, then Si2H6 at 100 Pa for 10 s, each followed by 5 s in vacuum.", "method": {"slab": "The slab was cut from the crystal at rev-vdW-DF2's lattice (a = 5.437 Å), and is 10.9 Å thick, with its lowest 50% of atoms held and Si outermost. In rev-vdW-DF2 it had the lowest surface energy of 18 endings of 9 low-index faces that aren't polar, each in its smallest cell, at chemical potentials midway between those of the film's equilibria with its two neighbouring solids.", "dft": "Plane-wave PAW DFT in our DFT code. Each adsorbed fragment and each step was calculated alone on a slab about 11 to 14 Å wide. Learned potentials proposed poses and paths, and rev-vdW-DF2 gave the structures and the adsorbates' harmonic vibrations. r²SCAN+rVV10, optB88-vdW and RPBE are single points on those. optB88-vdW is close kin to rev-vdW-DF2, so their agreement shows little. RPBE has no dispersion, and can leave a molecule unbound on those structures, which acts as a false barrier to its landing, so its kinetics means little for bulky precursors.", "network": "The steps were listed by rule: the loss of each ligand, the scissions of small fragments, chosen transfers of H and of ligands, and the ways to volatile products. A step outside that list may be faster. A metal complex or silane that any of our cycles doses is taken only in the pose in which it lands, even where a step makes it on the face. Some have a form that is lower by 0.2 to about 2 eV, so such a step can be far too slow. A larger ligand breaks down only by the one or two routes that a rough search with the learned potential PET-MAD found easiest, and takes H in one order. That choice matters: for one Ru precursor, adding other cycles' carbon fragments cut the growth 7 to 600 times, and the precursor's own deposition thousands of times.", "rates": "Harmonic transition-state theory, on the adsorbates' own modes less a saddle's lowest, with those under 50 cm⁻¹ raised to that, and ideal gases with their full entropy. There's no tunnelling, and equivalent paths count once. Diffusion and a molecule's landing in its adsorbed state are assumed to have no barrier. An atom joins or leaves a solid, with no barrier, as a bare adatom. On a flat face a lone one usually lies well above the solid, so the last ligand may leave more easily at a real step or island. A metal atom can also do so with one of the face's O, as at a kink, and in a further run with one halogen. Either can give etching, which may or may not be real. Where DFT's layers of a compound film's own elements, or of Al or Zn, gather into islands, atoms also pass straight between those and the solids, which can speed etching as well as growth, though a step's values are a lone adatom's. Other atoms first have to leave theirs.", "simulation": "Our own mean-field rate equations, with 15 sites a nm² and nothing fitted to measurements, ran from the clean face for up to 100 cycles. Residues can go on building up for thousands, so even a growth that isn't marked as still changing may later fall, or stop. By-products never return, one with a metal, Si or B but no C or H leaves no faster than its vapour pressure in that functional allows (where it isn't also a reactant, and the calculated solids and 100 Pa of O2 can make it up; RPBE's is often many powers of ten above the others', and can give false etching), and the face keeps its structure. In a cycle, residues stay on top and block the face, and a solid that their chemical potentials favour is only noted. The precursor was also run by itself, on the steps that all its cycles on this face share, and once more with its metal's carbides, nitrides, oxides and phosphides free to grow and one atomic layer of the film within reach. Any carbon of its own can also become graphite, with no barrier, in a third such run, and in no other. In those three its own O, and its N except on a nitride, are crowded as its other fragments are. No other solid has a surface of its own, so the model can miss the growth of an oxide that ends a real window. The cycles ended sooner only where they repeated exactly, or were very slow to integrate. Any others are marked as still changing if their deposit varied by over 5% plus 0.005 atoms a nm² in the last 30, unless they swing. A swing's mean can depend on the time steps. The metal and each calculated compound of the film's two elements can grow, with no barrier to nucleation or to mixing, though a bare metal atom reaches a compound only through its pure solid, and one atomic layer of the earlier film can react in each cycle, or in the whole of a reactant's run by itself. Many windows rest on that depth. Si or B that nothing takes up stays adsorbed, so its dose limits itself by assumption. Bare foreign adatoms that are under 1e-20 a site name no solid, unless the face also holds islands of them, or bare carbon chains.", "crowding": "A fragment's binding weakens as in DFT's layers of it, or of one with the same two or more atoms other than H, and steeply beyond the densest, which a small cell can make too sharp for a large ligand. Any other, and NH3, is raised by the layer's spreading pressure times its van der Waals footprint, and if it's volatile by at most its binding. Any attraction in DFT's layers is left out, unless single atoms gather into islands. A gas with a calculated vapour pressure counts as volatile above 1e-4 Pa, a sharp switch that can itself start or stop the growth. Only this cycle's own layers lend their curves, so another cycle on this face may crowd the same fragment differently. A molecule that may lie on top of the layer takes almost no room, so one that evaporates slowly can pile up past a layer. A metal complex's saddle is raised as its reactants are, and any other by the mean of its two sides. There are no hydrogen bonds between unlike species, so NH3 and H2O are hindered too much. In 5678 of our rev-vdW-DF2 calculations of a fragment or a saddle in a layer of another, made after this rule was chosen, the mean rise was 0.52 eV, and 0.80 eV by this rule, whose mean error was 0.50 eV (77% of the rises' mean size). 40% of those layers were of O, CO, Cl or F, and 75% on pure metals. A full layer can jam, since a step's products need their whole size in it, which can give a false lack of growth. Growth can be very sensitive to those sizes: making one residue 7% smaller cut one cycle's a hundredfold, and giving fragments that differ only in H their own sizes, in place of one, moved some onsets by over 200 K, in several functionals alike. The model also assumes that H crowds only H, that bare metal atoms crowd only each other, that a co-reactant's own O, N, halogen, Si, B, Al or Zn species crowd only each other (but for O beside a halide or oxide precursor), and that all the rest crowd each other. In DFT's layers those groups do crowd each other. The assumption stands in for a real layer's defects and for reactions on top of it, so the groups' amounts can add up to more than a real face holds. One further run has a single group. Where a layer was calculated in two cells, and its lone fragment binds more strongly in the wider one than in the narrower, that gain is left out, as is any smaller repulsion."}, "checks_against_measurements": ["This model missed our pass mark against published processes (70% of each outcome right, and temperatures within 50 K, better than guessing their median and 75% in order). So did an earlier version, whose cases guided its changes. It ran at its own doses, on flat faces, and is fitted to no case, but wasn't built blind to any. Growth counted, self-limited or not, at any temperature that the paper tried, unless one foreign solid stayed favoured. The figures are rev-vdW-DF2's. Its new cases are too few for a pass. Of 6 processes that grew the metal, it grew it in 3, but all of those are just old cases with one more dose. In 6 that grew an oxide or a nitride, it grew no metal, but nothing else either. For 7 precursors, its temperatures of decomposition were a mean 219 K from the published ones (42% of the absolute temperature; +162 K with its sign), or 120 K (23%; +40 K) if their carbon can become graphite, against 85 K for guessing their median. Many of the published ones are only upper bounds, and one is disputed. On the old cases, which are no test of the changes, it grew the metal in 19 of the 24 that did (RPBE in 4, and rev-vdW-DF2 in 2 if every adsorbate crowds every other), and wrongly in 3 of the 11 that didn't. It was off by 78 K (16%; +58 K) in 18 lowest reported temperatures of growth, against 47 K for guessing, and by 267 K (50%; +255 K) in 8 of decomposition, or 126 K (24%; +37 K) with graphite, against 86 K. Temperatures outside 50 to 650 °C count as those ends, and without graphite 9 of the 15 precursors didn't decompose below 650 °C. Most of the processes that grew the metal burn the ligands of Ru, Rh or Ir, and none confirms the model's growth from a chloride, or of a silicide or an aluminide.", "Against the tabulated enthalpies of 26 whole reactions of 12 precursors (halides, carbonyls and RuO₄), for each molecule of precursor, the mean absolute error was 1.57 eV (47% of the mean size) in rev-vdW-DF2, 1.59 (47%) in r²SCAN+rVV10, 1.94 (57%) in optB88-vdW and 1.76 (52%) in RPBE. Every one was too far uphill in every method, so the methods' spread doesn't show this error. VASP repeated three of them in all but RPBE, and was a further 0.05 to 0.36 eV uphill (2% to 13% of the error). In rev-vdW-DF2, 93 differences between them of over 0.3 eV (5.1 on average) were 15% off, and 95% had the right sign. So rev-vdW-DF2 missed our pass mark (0.5 eV and 15%). For 3 that burn two precursors' ligands, the mean absolute error was 5.53 eV (8.9% of the mean size) in rev-vdW-DF2, 4.46 (7.1%) in r²SCAN+rVV10, 5.67 (9.1%) in optB88-vdW and 4.88 (7.8%) in RPBE. So rev-vdW-DF2 missed our pass mark (the same).", "Against 15 barriers of small molecules on Ru, Rh, Ir and NiAl, derived from measurements (three are those of functionals that match molecular beams, one of them RPBE), the mean absolute error was 0.41 eV (46% of the mean size) in rev-vdW-DF2, 0.50 (55%) in r²SCAN+rVV10, 0.35 (39%) in optB88-vdW and 0.16 (18%) in RPBE. On average rev-vdW-DF2 put the 7 from the gas 0.56 eV (77%) too low, the 5 splittings on the surface 0.29 eV (31%) too low and the 3 recombinations 0.28 eV (22%) too high. In rev-vdW-DF2, 29 differences between them of over 0.2 eV (0.87 on average) were 58% off, and 86% had the right sign. So rev-vdW-DF2 missed our pass mark (0.2 eV and 25%, with differences under 50% off and 85% right in sign). RPBE met it. Trends between faces are barely tested. No measured case had a halogen, a precursor or a large ligand, or was on Mo or a silicide.", "Against 9 binding energies of H, O and small molecules on Ru, Rh and Ir, derived from measurements, the mean absolute error was 0.33 eV (29% of the mean size) in rev-vdW-DF2, 0.49 (43%) in r²SCAN+rVV10, 0.33 (29%) in optB88-vdW and 0.29 (25%) in RPBE. In rev-vdW-DF2, all of them were too strong. RPBE's error is mostly that of NH₃ and two alkanes, which it binds too weakly or not at all. In rev-vdW-DF2, 7 differences between them of over 0.2 eV (0.61 on average) were 25% off, and 100% had the right sign. So rev-vdW-DF2 missed our pass mark (0.2 eV and 25%, with differences under 50% off and 85% right in sign). Trends between faces are barely tested. No measured case had a halogen, a precursor or a large ligand, or was on Mo or a compound."], "this_network": {"fragments": 77, "steps": {"with a saddle": 105, "with no saddle on their lowest proposed path": 3, "dropped, since a fragment of theirs falls apart by itself": 1}, "layers": 22}, "how_steps_are_given": "Each functional's list is the reaction energy and the barrier (electronic, in eV), and log10 of the rate constant per second at 200, 300 and 400 °C. All are for the bare face, and count from reactants that lie apart, so crowding changes them. A rate is the constant times each reactant's coverage, and a landing's is for one site at its dose's pressure. The bonds and the prefactor are rev-vdW-DF2's, and the prefactor goes with the electronic barrier at 300 °C. The lists of fastest steps rank only scissions, chosen transfers and desorption, and not additions or most other reverse steps, which may be faster.", "cycle": {"simulation": "rev-vdW-DF2's at 650 °C", "outcome": "growth, with solid SiO2 favoured; the deposit rises steeply with a longer dose of NiCp(NO), to several layers; the precursor by itself deposits more if its residues can form Ni3C (which is unstable to its elements at 300 °C, and so stands for an impure film)", "its last cycle's balance for each Ni atom, to two figures, without traces but with side reactions, which an endless supply of gas can make huge": "NiCp(NO)(g) + Si2H6(g) → NiSi2(s) + 0.37 CpH(g) + 1.2 C2H2(g) + 0.62 CO(g) + 2 H2(g) + 0.32 NO(g) + 0.68 NH3(g) + 0.055 H2O(g)", "route": "One closed route along that cycle's net flows, for one unit of NiSi2. Others run beside it, so its net reaction needn't be the balance.", "net": {"reaction": "NiCp(NO)(g) + Si2H6(g) → NiSi2(s) + 2 C2H2(g) + CO(g) + 2 H2(g) + NH3(g)", "electronic energy, and free energy at 200, 300 and 400 °C with each gas at 1 bar, in eV": {"rev-vdW-DF2": [1.02, -1.74, -2.29, -2.84], "r²SCAN+rVV10": [0.94, -1.82, -2.37, -2.92], "optB88-vdW": [1.12, -1.65, -2.19, -2.74], "RPBE": [1.12, -1.65, -2.19, -2.74]}, "agreement": "The functionals agree on the sign at 300 °C, where they differ by up to 0.18 eV, or 8% of its mean size.", "by_other_methods": {"about": "Enthalpy at 298 K, partly from measurement. The gases and the solid's free atoms are in each method, in Gaussians, with rev-vdW-DF2's vibrations. The atoms condense by their elements' measured enthalpies of sublimation (CRC Handbook, 2000), and a compound forms from its elements in rev-vdW-DF2. It has no spin–orbit coupling, whose lowering of a heavy atom would put deposition further downhill. No rate or simulation uses it. Against the tabulated enthalpies of 12 reductions of gaseous halides and oxides by H₂, the mean absolute error was 0.46 eV (20% of the mean size) in ωB97M-V, 0.55 (23%) in ωB97M(2) and 0.35 (15%) in CCSD(T). So ωB97M-V missed our pass mark (0.5 eV and 15%). On the 26 reactions by which the slabs' methods were checked, the mean absolute error was 0.72 eV (21% of the mean size) in ωB97M-V, 0.85 (25%) in ωB97M(2) and 0.32 (9.4%) in CCSD(T). On the 3 that burn ligands, the mean absolute error was 1.68 eV (2.7% of the mean size) in ωB97M-V, 1.68 (2.7%) in ωB97M(2) and 0.32 (2.1%) in CCSD(T) (on the 1 that gave a value). No scored case had Rh or Ir. The double hybrid ωB97M(2) can break down on Ni and Co complexes: it gives 4.0 eV for Ni(CO)4 → Ni + 4 CO, over twice CCSD(T)'s 1.9. No scored case had Co.", "enthalpy_at_25_°C_eV": {"CCSD(T)": -0.18, "ωB97M-V": -1.2, "ωB97M(2)": 0.53}}}, "doses": [{"dose": "NiCp(NO)", "sum": "NiCp(NO)(g) + 2 Si* → NiSi2(s) + 2 C2H2(g) + CO(g) + 1/2 H2(g) + N*", "steps": [{"step": "NiCp(NO)(g) → NiCp(NO)*", "rev-vdW-DF2": [-1.54, 0.0, 3.8, 3.8, 3.7], "r²SCAN+rVV10": [-1.83, 0.0, 3.8, 3.8, 3.7], "optB88-vdW": [-1.71, 0.0, 3.8, 3.8, 3.7], "RPBE": [-0.19, 0.0, 1.1, 0.9, 0.8]}, {"step": "NiCp(NO)* → Ni(NO)* + (Cp)*", "rev-vdW-DF2": [0.02, 0.23, 10.9, 11.3, 11.6], "r²SCAN+rVV10": [0.13, 0.38, 9.4, 10.1, 10.6], "optB88-vdW": [0.14, 0.29, 10.4, 10.9, 11.3], "RPBE": [-0.3, 0.17, 11.6, 11.9, 12.1], "bonds_at_the_saddle": "Ni–C 2.22 Å", "log10_prefactor": 13.4}, {"step": "(Cp)* → cyclo[CCHCHCHCH]* + H*", "rev-vdW-DF2": [0.08, 1.33, -0.6, 1.6, 3.2], "r²SCAN+rVV10": [-0.07, 1.25, 0.2, 2.3, 3.7], "optB88-vdW": [0.13, 1.44, -1.8, 0.6, 2.3], "RPBE": [0.25, 1.5, -2.4, 0.1, 1.9], "bonds_at_the_saddle": "C–H 1.75 Å", "log10_prefactor": 13.3}, {"step": "cyclo[CCHCHCHCH]* → CHCHCHCCH*", "rev-vdW-DF2": [0.74, 1.97, -7.0, -3.4, -0.9], "r²SCAN+rVV10": [0.75, 2.05, -7.9, -4.1, -1.5], "optB88-vdW": [0.71, 1.89, -6.2, -2.7, -0.3], "RPBE": [0.85, 2.0, -7.4, -3.7, -1.1], "bonds_at_the_saddle": "C–C 2.33 Å", "log10_prefactor": 13.9}, {"step": "CHCHCHCCH* → CHCHCH* + CHC*", "rev-vdW-DF2": [0.75, 1.3, 0.6, 2.9, 4.5], "r²SCAN+rVV10": [0.73, 1.34, 0.2, 2.5, 4.2], "optB88-vdW": [0.71, 1.21, 1.5, 3.7, 5.2], "RPBE": [0.63, 1.17, 2.0, 4.0, 5.5], "bonds_at_the_saddle": "C–C 2.31 Å", "log10_prefactor": 14.3}, {"step": "CHCHCH* → C2H2* + CH*", "rev-vdW-DF2": [1.15, 2.45, -12.0, -7.6, -4.5], "r²SCAN+rVV10": [1.31, 2.66, -14.3, -9.5, -6.1], "optB88-vdW": [1.11, 2.44, -12.0, -7.6, -4.5], "RPBE": [1.21, 2.52, -12.8, -8.3, -5.1], "bonds_at_the_saddle": "C–C 2.38 Å", "log10_prefactor": 13.9}, {"step": "Ni(NO)* → Ni* + NO*", "rev-vdW-DF2": [-0.19, 0.53, 6.1, 7.0, 7.6], "r²SCAN+rVV10": [-0.07, 0.66, 4.7, 5.8, 6.6], "optB88-vdW": [-0.36, 0.39, 7.6, 8.2, 8.7], "RPBE": [0.15, 0.79, 3.3, 4.7, 5.6], "bonds_at_the_saddle": "Ni–N 2.65 Å", "log10_prefactor": 11.6}, {"step": "NO* → N* + O*", "rev-vdW-DF2": [-1.26, 0.35, 10.1, 10.7, 11.1], "r²SCAN+rVV10": [-1.3, 0.4, 9.6, 10.3, 10.8], "optB88-vdW": [-1.36, 0.35, 10.0, 10.7, 11.1], "RPBE": [-1.35, 0.37, 9.8, 10.5, 11.0], "bonds_at_the_saddle": "N–O 1.80 Å", "log10_prefactor": 13.8}, {"step": "CH* → C* + H*", "rev-vdW-DF2": [1.03, 1.71, -3.6, -0.6, 1.5], "r²SCAN+rVV10": [1.15, 1.83, -4.9, -1.7, 0.6], "optB88-vdW": [0.96, 1.7, -3.5, -0.5, 1.6], "RPBE": [0.96, 1.71, -3.6, -0.6, 1.5], "bonds_at_the_saddle": "C–H 1.95 Å", "log10_prefactor": 14.4}, {"step": "CHC* + H* → C2H2*", "rev-vdW-DF2": [-0.86, 0.69, 6.3, 7.4, 8.3], "r²SCAN+rVV10": [-0.88, 0.79, 5.2, 6.6, 7.5], "optB88-vdW": [-0.81, 0.75, 5.6, 6.9, 7.8], "RPBE": [-0.79, 0.72, 5.9, 7.1, 8.0], "bonds_at_the_saddle": "C–H 1.50 Å", "log10_prefactor": 13.5}, {"step": "C2H2* → C2H2(g)", "times": "2", "rev-vdW-DF2": [1.91, 1.91, -2.3, 1.1, 3.5], "r²SCAN+rVV10": [2.12, 2.12, -4.6, -0.8, 1.9], "optB88-vdW": [1.86, 1.86, -1.7, 1.6, 3.9], "RPBE": [1.28, 1.28, 4.4, 6.7, 8.2], "log10_prefactor": 17.9}, {"step": "C* + O* → CO*", "rev-vdW-DF2": [-0.62, 0.9, 3.2, 4.8, 6.0], "r²SCAN+rVV10": [-0.91, 0.83, 3.9, 5.4, 6.5], "optB88-vdW": [-0.46, 0.96, 2.5, 4.3, 5.5], "RPBE": [-0.69, 1.04, 1.6, 3.6, 4.9], "bonds_at_the_saddle": "C–O 2.42 Å", "log10_prefactor": 12.7}, {"step": "CO* → CO(g)", "rev-vdW-DF2": [0.26, 0.26, 13.0, 13.1, 13.1], "r²SCAN+rVV10": [0.31, 0.31, 12.6, 13.0, 13.1], "optB88-vdW": [0.27, 0.27, 13.0, 13.1, 13.1], "RPBE": [-0.03, 0.0, 13.0, 13.1, 13.1], "log10_prefactor": 15.4}, {"step": "2 H* → H2*", "times": "1/2", "rev-vdW-DF2": [0.52, 1.32, 0.0, 2.3, 3.9], "r²SCAN+rVV10": [0.79, 1.58, -2.8, 0.0, 1.9], "optB88-vdW": [0.54, 1.36, -0.5, 1.9, 3.5], "RPBE": [0.45, 1.36, -0.5, 1.9, 3.5], "bonds_at_the_saddle": "H–H 1.08 Å", "log10_prefactor": 13.9}, {"step": "H2* → H2(g)", "times": "1/2", "rev-vdW-DF2": [0.05, 0.05, 11.3, 11.2, 11.1], "r²SCAN+rVV10": [0.04, 0.04, 11.4, 11.3, 11.2], "optB88-vdW": [0.06, 0.06, 11.1, 11.1, 11.0], "RPBE": [-0.02, 0.0, 12.0, 11.8, 11.6], "log10_prefactor": 11.6}, {"step": "Ni* → Ni(s)", "reaction_energy_eV": {"rev-vdW-DF2": 0.28, "r²SCAN+rVV10": 0.28, "optB88-vdW": 0.23, "RPBE": 0.4}}, {"step": "1/2 Ni(s) + Si* → 1/2 NiSi2(s)", "times": "2", "reaction_energy_eV": {"rev-vdW-DF2": -0.59, "r²SCAN+rVV10": -0.73, "optB88-vdW": -0.47, "RPBE": -0.49}}]}, {"dose": "Si2H6", "sum": "Si2H6(g) + N* → 3/2 H2(g) + NH3(g) + 2 Si*", "steps": [{"step": "Si2H6(g) → Si2H6*", "rev-vdW-DF2": [-0.36, 0.0, 5.0, 5.0, 4.9], "r²SCAN+rVV10": [-0.35, 0.0, 5.0, 5.0, 4.9], "optB88-vdW": [-0.44, 0.0, 5.0, 5.0, 4.9], "RPBE": [0.2, 0.2, 0.2, 0.8, 1.3]}, {"step": "Si2H6* → SiH3SiH2* + H*", "rev-vdW-DF2": [-0.76, 0.55, 7.0, 7.9, 8.5], "r²SCAN+rVV10": [-0.98, 0.57, 6.8, 7.7, 8.4], "optB88-vdW": [-0.74, 0.6, 6.5, 7.5, 8.1], "RPBE": [-0.68, 0.67, 5.7, 6.8, 7.6], "bonds_at_the_saddle": "Si–H 1.73 Å", "log10_prefactor": 12.7}, {"step": "SiH3SiH2* → SiH2* + SiH3*", "rev-vdW-DF2": [-0.25, 0.66, 5.1, 6.3, 7.1], "r²SCAN+rVV10": [-0.34, 0.72, 4.4, 5.7, 6.6], "optB88-vdW": [-0.17, 0.77, 3.9, 5.3, 6.3], "RPBE": [-0.1, 0.81, 3.5, 4.9, 6.0], "bonds_at_the_saddle": "Si–Si 2.53 Å", "log10_prefactor": 12.1}, {"step": "SiH3* → SiH2* + H*", "rev-vdW-DF2": [0.04, 0.74, 4.7, 6.0, 6.9], "r²SCAN+rVV10": [-0.04, 0.82, 3.8, 5.2, 6.3], "optB88-vdW": [0.12, 0.84, 3.6, 5.1, 6.1], "RPBE": [0.11, 0.83, 3.7, 5.1, 6.2], "bonds_at_the_saddle": "Si–H 1.59 Å", "log10_prefactor": 12.5}, {"step": "SiH2* → SiH* + H*", "times": "2", "rev-vdW-DF2": [-0.1, 0.39, 9.5, 10.1, 10.5], "r²SCAN+rVV10": [-0.14, 0.42, 9.1, 9.8, 10.3], "optB88-vdW": [-0.12, 0.42, 9.2, 9.9, 10.3], "RPBE": [-0.13, 0.37, 9.7, 10.3, 10.7], "bonds_at_the_saddle": "Si–H 1.98 Å", "log10_prefactor": 13.5}, {"step": "SiH* → Si* + H*", "times": "2", "note": "Its lowest proposed path only rose, with no saddle, so the barrier is a lower bound for that path.", "rev-vdW-DF2": [-0.28, 0.14, 11.8, 12.0, 12.2], "r²SCAN+rVV10": [-0.3, 0.19, 11.3, 11.6, 11.8], "optB88-vdW": [-0.32, 0.14, 11.8, 12.0, 12.2], "RPBE": [-0.33, 0.14, 11.8, 12.0, 12.1], "log10_prefactor": 13.2}, {"step": "2 H* → H2*", "times": "3/2", "values": "as above"}, {"step": "H2* → H2(g)", "times": "3/2", "values": "as above"}, {"step": "NH3* → NH3(g)", "rev-vdW-DF2": [0.78, 0.78, 8.1, 9.3, 10.1], "r²SCAN+rVV10": [0.95, 0.95, 6.2, 7.7, 8.8], "optB88-vdW": [0.75, 0.75, 8.3, 9.5, 10.3], "RPBE": [0.38, 0.38, 12.3, 12.8, 13.1], "log10_prefactor": 16.1}, {"step": "OH* + N* → NH* + O*", "rev-vdW-DF2": [0.07, 0.07, 11.8, 12.0, 12.2], "r²SCAN+rVV10": [0.1, 0.1, 11.4, 11.7, 11.9], "optB88-vdW": [0.07, 0.07, 11.7, 12.0, 12.1], "RPBE": [0.09, 0.09, 11.6, 11.8, 12.0], "bonds_at_the_saddle": "N–H 1.28 Å, H–O 1.25 Å", "log10_prefactor": 12.6}, {"step": "H* + O* → OH*", "times": "3", "rev-vdW-DF2": [-0.78, 0.72, 5.7, 6.9, 7.8], "r²SCAN+rVV10": [-0.86, 0.81, 4.8, 6.1, 7.1], "optB88-vdW": [-0.68, 0.81, 4.7, 6.1, 7.1], "RPBE": [-0.75, 0.88, 4.0, 5.5, 6.6], "bonds_at_the_saddle": "O–H 1.48 Å", "log10_prefactor": 13.3}, {"step": "NH* + OH* → NH2* + O*", "rev-vdW-DF2": [-0.09, 0.15, 11.4, 11.5, 11.6], "r²SCAN+rVV10": [-0.2, 0.05, 12.5, 12.4, 12.3], "optB88-vdW": [-0.12, 0.2, 10.9, 11.1, 11.2], "RPBE": [-0.26, 0.21, 10.8, 11.0, 11.1], "bonds_at_the_saddle": "N–H 1.29 Å, H–O 1.24 Å", "log10_prefactor": 12.8}, {"step": "NH2* + OH* → NH3* + O*", "note": "Its lowest proposed path had no saddle. Any further barrier is the height of a pose on that path over the lowest one.", "rev-vdW-DF2": [1.05, 1.05, 0.9, 3.0, 4.5], "r²SCAN+rVV10": [1.22, 1.22, -0.9, 1.5, 3.3], "optB88-vdW": [1.05, 1.05, 0.9, 3.1, 4.6], "RPBE": [1.02, 1.02, 1.2, 3.3, 4.8], "log10_prefactor": 12.3}]}]}, "competing_reactions": {"fastest_steps_of_each_reactant_and_ligand": {"NiCp(NO)*": [{"step": "NiCp(NO)* → Ni(NO)* + (Cp)*", "values": "as above"}, {"step": "NiCp(NO)* → Ni(Cp)* + NO*", "rev-vdW-DF2": [-0.44, 0.45, 8.6, 9.4, 10.0], "r²SCAN+rVV10": [-0.25, 0.51, 8.0, 9.0, 9.6], "optB88-vdW": [-0.45, 0.55, 7.6, 8.6, 9.3], "RPBE": [-0.32, 0.41, 9.0, 9.8, 10.3], "bonds_at_the_saddle": "Ni–N 2.25 Å", "log10_prefactor": 13.4}, {"step": "NiCp(NO)* → NiCp(NO)(g)", "rev-vdW-DF2": [1.54, 1.54, 1.3, 4.1, 6.0], "r²SCAN+rVV10": [1.83, 1.83, -1.8, 1.5, 3.8], "optB88-vdW": [1.71, 1.71, -0.5, 2.6, 4.7], "RPBE": [0.19, 0.19, 13.0, 13.1, 13.1], "log10_prefactor": 17.7}], "Si2H6*": [{"step": "Si2H6* → Si2H6(g)", "rev-vdW-DF2": [0.36, 0.36, 11.8, 12.3, 12.6], "r²SCAN+rVV10": [0.35, 0.35, 11.9, 12.4, 12.7], "optB88-vdW": [0.44, 0.44, 11.0, 11.6, 12.0], "RPBE": [-0.2, 0.0, 13.0, 13.1, 13.1], "log10_prefactor": 15.5}, {"step": "Si2H6* → SiH3SiH2* + H*", "values": "as above"}, {"step": "Si2H6* → 2 SiH3*", "rev-vdW-DF2": [-1.05, 0.83, 3.4, 4.8, 5.9], "r²SCAN+rVV10": [-1.28, 0.86, 3.0, 4.6, 5.6], "optB88-vdW": [-1.03, 0.92, 2.3, 4.0, 5.2], "RPBE": [-0.9, 1.07, 0.8, 2.7, 4.1], "bonds_at_the_saddle": "Si–Si 2.61 Å", "log10_prefactor": 12.1}], "(Cp)*": [{"step": "(Cp)* → cyclo[CCHCHCHCH]* + H*", "values": "as above"}, {"step": "(Cp)* → CHCHCHCHCH*", "rev-vdW-DF2": [0.44, 1.66, -4.8, -1.9, 0.2], "r²SCAN+rVV10": [0.29, 1.63, -4.4, -1.5, 0.5], "optB88-vdW": [0.39, 1.69, -5.1, -2.1, 0.0], "RPBE": [0.52, 1.88, -7.1, -3.8, -1.4], "bonds_at_the_saddle": "C–C 2.45 Å", "log10_prefactor": 12.8}], "NO*": [{"step": "NO* → N* + O*", "values": "as above"}, {"step": "NO* → NO(g)", "rev-vdW-DF2": [1.63, 1.63, 0.4, 3.3, 5.4], "r²SCAN+rVV10": [1.42, 1.42, 2.7, 5.2, 7.0], "optB88-vdW": [1.77, 1.77, -1.0, 2.2, 4.4], "RPBE": [0.96, 0.96, 7.6, 9.3, 10.4], "log10_prefactor": 17.7}]}, "the_precursor_alone": {"about": "One dose and purge of the precursor on the clean face at 400 °C, in rev-vdW-DF2's simulation.", "gases_given_off_less_taken_up_per_nm2": {"NiCp(NO)(g)": -3.6, "CpH(g)": 1.2, "NH3(g)": 0.0075}, "left_on_each_nm2": {"O*": 3.6, "N*": 3.6, "cyclo[CH(Si)CHCHCHCH]*": 1.3, "cyclo[CCHCHCHCH]*": 1.2, "Si*": 0.092}, "one_of_its_routes": "NiSi2(s) + NiCp(NO)(g) → 2 NiSi(s) + 1/2 CpH(g) + 1/2 cyclo[CCHCHCHCH]* + N* + O*", "steps": [{"step": "NiCp(NO)(g) → NiCp(NO)*", "values": "as above"}, {"step": "NiCp(NO)* → Ni(Cp)* + NO*", "values": "as above"}, {"step": "Ni(Cp)* → Ni* + (Cp)*", "rev-vdW-DF2": [0.28, 0.51, 7.8, 8.8, 9.4], "r²SCAN+rVV10": [0.31, 0.62, 6.7, 7.8, 8.6], "optB88-vdW": [0.23, 0.49, 8.0, 8.9, 9.5], "RPBE": [0.17, 0.51, 7.9, 8.8, 9.4], "bonds_at_the_saddle": "Ni–C 2.39 Å", "log10_prefactor": 13.2}, {"step": "(Cp)* → cyclo[CCHCHCHCH]* + H*", "times": "1/2", "values": "as above"}, {"step": "(Cp)* + H* → CpH*", "times": "1/2", "rev-vdW-DF2": [-0.36, 0.89, 3.7, 5.2, 6.3], "r²SCAN+rVV10": [-0.34, 0.99, 2.6, 4.3, 5.6], "optB88-vdW": [-0.31, 0.96, 2.9, 4.6, 5.8], "RPBE": [-0.25, 0.92, 3.3, 4.9, 6.1], "bonds_at_the_saddle": "C–H 1.33 Å", "log10_prefactor": 13.0}, {"step": "CpH* → CpH(g)", "times": "1/2", "rev-vdW-DF2": [1.46, 1.46, 3.5, 6.1, 7.8], "r²SCAN+rVV10": [1.65, 1.65, 1.5, 4.4, 6.4], "optB88-vdW": [1.48, 1.48, 3.3, 5.9, 7.7], "RPBE": [0.45, 0.45, 13.0, 13.1, 13.1], "log10_prefactor": 18.9}, {"step": "NO* → N* + O*", "values": "as above"}, {"step": "Ni* → Ni(s)", "values": "as above"}, {"step": "NiSi2(s) → NiSi(s) + Si*", "times": "2", "reaction_energy_eV": {"rev-vdW-DF2": 0.1, "r²SCAN+rVV10": 0.3, "optB88-vdW": -0.01, "RPBE": 0.04}}, {"step": "1/2 Ni(s) + Si* → 1/2 NiSi2(s)", "times": "2", "values": "as above"}]}, "by_thermodynamics": {"about": "Each reactant's most favourable overall reaction by itself or with the film, whatever its rate, among the calculated solids and this network's gases, by rev-vdW-DF2's free energy at 300 °C.", "NiCp(NO)": {"reaction": "29/4 NiSi2(s) + NiCp(NO)(g) → 1/4 Si3N4(s) + 33/4 NiSi(s) + 1/2 SiO2(s) + 5 SiC(s) + 5/2 H2(g)", "electronic energy, and free energy at 200, 300 and 400 °C with each gas at 1 bar, in eV": {"rev-vdW-DF2": [-11.01, -11.57, -11.58, -11.6], "r²SCAN+rVV10": [-11.42, -11.98, -11.99, -12.01], "optB88-vdW": [-11.86, -12.43, -12.44, -12.45], "RPBE": [-8.03, -8.59, -8.6, -8.62]}, "agreement": "The functionals agree on the sign at 300 °C, where they differ by up to 3.84 eV, or 34% of its mean size."}, "Si2H6": {"reaction": "Si2H6(g) → 2 Si(s) + 3 H2(g)", "electronic energy, and free energy at 200, 300 and 400 °C with each gas at 1 bar, in eV": {"rev-vdW-DF2": [-0.58, -1.56, -1.74, -1.92], "r²SCAN+rVV10": [-0.48, -1.46, -1.64, -1.82], "optB88-vdW": [-0.52, -1.49, -1.67, -1.86], "RPBE": [-0.12, -1.1, -1.28, -1.46]}, "agreement": "The functionals agree on the sign at 300 °C, where they differ by up to 0.46 eV, or 29% of its mean size."}}, "decomposition_in_the_gas": {"method": "Single points in Gaussian bases in our DFT code, on PBE0-D3(BJ) structures, for the single steps that a search with the learned potential OrbMol-v2 found likeliest. Saddles have transition-state theory's rates, and bonds that break without one a ceiling, from rejoining at every collision. The rates are for 10 Pa of the vapour in 100 Pa of N2, and are forward ones alone, so less is lost where the products rejoin. Surfaces, chains and routes of several steps aren't counted, and can be far faster. Against 5 measured rates of silanes' and aluminium alkyls' eliminations at high pressure, the rates were off by a mean factor of 18.1 in ωB97M-V, 19.8 in PBE0-D3(BJ) and 86.0 in r²SCAN-D4. As free-energy barriers, in ωB97M-V, 8 differences between them of over 0.2 eV (0.68 on average) were 29% off, and 100% had the right sign. So ωB97M-V missed our pass mark (tenfold, with differences under 50% off and 85% right in sign). No transition metal's rate was checked, nor the slowing at low pressure. These rates aren't in the simulation.", "NiCp(NO)": {"fastest_at_400_°C": "NiCp(NO) → NiCp + NO", "doubts": ["Some of these results are doubtful; see the notes after them."], "log10 of a ceiling on the calculated channels' forward rate per second at 200, 300 and 400 °C": {"ωB97M-V": [-5.5, -1.3, 1.3], "PBE0-D3(BJ)": [-10.2, -5.0, -1.4], "r²SCAN-D4": [-22.2, -14.8, -9.7], "ωB97M(2)": [-17.9, -11.3, -6.7], "CCSD(T)": [-17.3, -10.8, -6.3]}, "notes_on_the_results": {"doubts": ["ωB97M-V's energy of NiCp(NO) → NiCp + NO is 108 kJ/mol below CCSD(T)'s 351 (both electronic), so the main value is unsure."]}}, "Si2H6": {"fastest_at_400_°C": "Si2H6 → SiH4 + SiH2", "doubts": ["Some of these results are doubtful; see the notes after them."], "log10 of the calculated channels' forward rate per second at 200, 300 and 400 °C": {"ωB97M-V": [-7.6, -3.8, -1.2], "PBE0-D3(BJ)": [-9.8, -5.4, -2.5], "r²SCAN-D4": [-9.9, -5.5, -2.6], "ωB97M(2)": [-8.0, -4.1, -1.5], "CCSD(T)": [-8.0, -4.1, -1.5]}, "notes_on_the_results": {"doubts": ["This molecule is one of the check's. At 327 °C and high pressure, ωB97M-V's rate for single molecules is 25 times too fast."]}}}}, "simulated_growth": {"about": "Simulated every 25 °C. Growth is the metal's atoms a nm² in the last cycle, and counts from 0.15. It's unlimited, as in chemical vapour deposition, if it's over 30 or if a dose of the precursor by itself still deposits over a quarter as much after 200 to 1,900 s of it, on the shared steps, which lack any traps or routes that this cycle's add. That deposit may then still be changing, by tenfold or more. What one reactant deposits otherwise is named at about that share, and etching is a net loss of the metal. Such rates assume an endless supply of gas. Self-limited growth needn't be saturated, since the cycle may clear the residues that stop a reactant by itself. A window is where growth is self-limited, the metal's share of the deposit is within 9 at.% of the film's, the precursor doesn't go on depositing with its residues, and no foreign solid is named. One is named only if it's favoured at the end of every dose (in unlimited growth, of the precursor's), among the elements and the incomplete set of compounds, nearly all binary, that were calculated. The face also has to hold over one atom a nm² of each of its foreign elements, even if only in whole ligands, so a solid may be favoured within a window too. Of several, the one that gains most for each of its atoms is named, though another may be more stable. Where the cycles swing, and no solid passes that test in all of them, one that passes it in over half of them is named. Wherever growth passed those tests as self-limited, up to five cycles were also run with the precursor's dose 100 times as long, and likewise with that of any co-reactant with Al or Zn. The precursor's part of a deposit is its metal, and that co-reactant's is all the rest. Unless that part was then under 4.5 atoms a nm², or under 7.5 times the usual growth, whole runs followed with the dose 10 and 100 times as long, and one that swings gives its mean. A rise from one length to the next is steep if each usual dose's length adds over 0.15 atoms a nm², and over a quarter of the usual growth. Growth doesn't count as self-limited where that part passes 45 atoms a nm² (80 for the precursor on a metal, with a co-reactant of Si or B, or with one of Al or Zn where the precursor alone deposits under 0.15) with or after a steep rise, even if it then levels off. Where the hundredfold dose gave under 45, but over 13.5 and over 22.5 times the usual growth, a dose 1,000 times as long was run too, which counts only if its own rise is steep. All those runs start from the clean face, which a longer dose can poison sooner, so a rise can be missed. The amounts are given up to 400 °C, and not for the further runs. All four functionals put every checked deposition from a halide, a carbonyl or RuO4 too far uphill, by about half of its enthalpy's mean size, so a lack of growth, or etching, may be false even where they agree.", "doubt": "Any metal from the precursor by itself grows at this compound face's rates, though it would soon cover the face, so such growth may be false. The precursor's carbon has no sink in the model's main runs, so any that stays shuts the face, and limits the growth by assumption. A lack of deposition by the precursor alone, or a window's upper end, is therefore no sign that it's stable. In the other limit, if its carbon can also become graphite with no barrier, which may be too easy, the precursor alone still stops up to 650 °C in rev-vdW-DF2. Other residues, or fragments that don't reach bare C, can still shut the face, so that is no sign of stability either. At 300 °C in r²SCAN+rVV10 the cycles don't settle, but swing, and their mean is given. Such swings need the model's uniform layer, and may not be real. Near or below the simulated amounts of N* and O*, DFT's layers rebuild the face or react, so their saturation is unsure, and a real face may go on reacting.", "rev-vdW-DF2": {"outcomes": {"50 to 125 °C": "no growth of NiSi2, with solid Si3N4 favoured", "150 to 625 °C": "no growth of NiSi2, with solid SiO2 favoured", "650 °C": "growth, with solid SiO2 favoured; the deposit rises steeply with a longer dose of NiCp(NO), to several layers; the precursor by itself deposits more if its residues can form Ni3C (which is unstable to its elements at 300 °C, and so stands for an impure film)"}, "°C": [100, 150, 200, 250, 300, 350, 400], "Ni in a cycle": [0, 0, 0, 0, 0, 0, 0], "Si in a cycle": [0.0064, 0, 0, 0, 0, 0, 0], "Ni from the precursor alone, with no sink for its carbon": [0, 0, 0, 0, 0, 0, 0], "Ni from the precursor alone, if its residues can form solids, and its carbon graphite, with no barrier": [0, 0, 0, 0, 0, 0, 0], "still_changing_in_the_last_cycle": "100, 575 and 650 °C", "earlier_cycles_that_did_grow_where_the_last_doesn't,_if_ten_or_more": {"125 °C": 11}, "C left in broken ligands by its first dose": [14, 14, 16, 18, 14, 13, 12], "at_400_°C_where_the_cycles_give_no_growth": {"left_on_each_nm2": {"Si*": 16, "O*": 11}, "most_limiting_step": "NiCp(NO)* → Ni(Cp)* + NO*, in the dose and purge of NiCp(NO). Its barrier on the bare face is 0.45 eV. Made ten times faster both ways, it raises the growth a few cycles later from 9.8e-05 to 0.00037, the most of 12 tried that pile up no residue. Over the last 20 of 200 more cycles the mean growth is 0.00046 with that haste, and 6.5e-05 without."}}, "r²SCAN+rVV10": {"outcomes": {"50 to 150 °C": "no growth of NiSi2, with solid Si3N4 favoured", "175 to 575 °C": "no growth of NiSi2, with solid SiO2 favoured", "600 °C": "no growth of NiSi2, with solid SiC favoured", "625 to 650 °C": "self-limited growth, with solid SiC favoured"}, "°C": [100, 150, 200, 250, 300, 350, 400], "Ni in a cycle": [0, 0.018, 0, 0, 0.011, 0.011, 0], "Si in a cycle": [0.018, 0.0058, 0, 0, 0.022, 0.021, 0.009], "Ni from the precursor alone, with no sink for its carbon": [0, 0, 0, 0, 0, 0, 0], "Ni from the precursor alone, if its residues can form solids, and its carbon graphite, with no barrier": [0, 0, 0, 0, 0, 0, 0], "still_changing_in_the_last_cycle": "150 to 175, 275 and 550 °C", "earlier_cycles_that_did_grow_where_the_last_doesn't,_if_ten_or_more": {"175 °C": 24, "200 °C": 10, "325 °C": 11, "350 °C": 10, "375 °C": 10, "400 °C": 10}, "where_the_layer_swings_from_cycle_to_cycle_so_that_the_last_ones'_mean_is_given": "300 °C", "C left in broken ligands by its first dose": [13, 15, 18, 18, 18, 16, 14], "at_400_°C_where_the_cycles_give_no_growth": {"left_on_each_nm2": {"Si*": 16, "O*": 11}, "most_limiting_step": "(Cp)* + H* → CpH*, in the dose and purge of NiCp(NO). Its barrier on the bare face is 0.99 eV. Made ten times faster both ways, it raises the growth a few cycles later from 0.0045 to 0.017, the most of 10 tried that pile up no residue. Over the last 20 of 200 more cycles the mean growth is 0.017 with that haste, and 0.0046 without."}}, "optB88-vdW": {"outcomes": {"50 to 250 °C": "no growth of NiSi2, with solid Si3N4 favoured", "275 to 650 °C": "no growth of NiSi2, with solid SiO2 favoured"}, "°C": [100, 150, 200, 250, 300, 350, 400], "Ni in a cycle": [0, 0, 0, 0, 0, 0, 0], "Si in a cycle": [0, 0, 0, 0, 0, 0, 0], "Ni from the precursor alone, with no sink for its carbon": [0, 0, 0, 0, 0, 0, 0], "Ni from the precursor alone, if its residues can form solids, and its carbon graphite, with no barrier": [0, 0, 0, 0, 0, 0, 0], "C left in broken ligands by its first dose": [14, 14, 14, 16, 18, 14, 13], "at_400_°C_where_the_cycles_give_no_growth": {"left_on_each_nm2": {"Si*": 16, "O*": 11}, "most_limiting_step": "None was found within a few cycles, but making NO* → NO(g) ten times faster both ways helps later. Over the last 20 of 200 more cycles the mean growth is 0.00035 with that haste, and 1.5e-05 without. No other step was followed so long."}}, "RPBE": {"outcomes": {"50 to 150 °C": "no growth of NiSi2", "175 to 375 °C": "no growth of NiSi2, with solid Si3N4 favoured", "400 to 475 °C": "no growth of NiSi2, with solid C favoured", "500 to 650 °C": "self-limited growth, off the film's composition, with solid C favoured"}, "°C": [100, 150, 200, 250, 300, 350, 400], "Ni in a cycle": [0, 0, 0, 0, 0, 0.01, 0.012], "Si in a cycle": [0, 0, 0, 0, 0, 0, 0.0053], "Ni from the precursor alone, with no sink for its carbon": [0, 0, 0, 0, 0, 0.012, 0.005], "Ni from the precursor alone, if its residues can form solids, and its carbon graphite, with no barrier": [0, 0, 0, 0, 0, 0.011, 0], "still_changing_in_the_last_cycle": "325 to 350 and 450 to 475 °C", "C left in broken ligands by its first dose": [0, 0, 0.046, 0.91, 2.3, 3.5, 4.4], "at_400_°C_where_the_cycles_give_no_growth": {"left_on_each_nm2": {"O*": 1.9, "N*": 1.6, "Ni(cyclo[CCHCHCHCH])*": 1.3, "Si*": 1.2}}}, "rev-vdW-DF2, if every adsorbate crowds every other": {"50 to 200 °C": "no growth of NiSi2, with solid Si3N4 favoured", "225 to 325 °C": "no growth of NiSi2, with solid SiO2 favoured", "350 to 500 °C": "no growth of NiSi2, with solid Si3N4 favoured", "525 to 600 °C": "no growth of NiSi2, with solid SiO2 favoured", "625 °C": "no growth of NiSi2", "650 °C": "self-limited growth; the precursor by itself deposits more if its residues can form Ni3C (which is unstable to its elements at 300 °C, and so stands for an impure film)"}}, "one_simulated_cycle": {"about": "Cycle 100 of rev-vdW-DF2's simulation at 650 °C, on each nm². Only the largest amounts are given.", "doses": [{"dose": "NiCp(NO)", "gases_given_off_less_taken_up": {"C2H2(g)": 0.22, "NiCp(NO)(g)": -0.19, "CO(g)": 0.1, "CpH(g)": 0.071, "NO(g)": 0.06, "H2(g)": 0.015, "NH3(g)": 0.0058}, "left_after_its_purge": {"Si*": 15, "O*": 11, "N*": 0.13}, "change_in_solids": {"NiSi2(s)": 0.17}}, {"dose": "Si2H6", "gases_given_off_less_taken_up": {"H2(g)": 0.37, "Si2H6(g)": -0.19, "NH3(g)": 0.12, "CO(g)": 0.015, "C2H2(g)": 0.015, "H2O(g)": 0.0098}, "left_after_its_purge": {"Si*": 16, "O*": 11}, "change_in_solids": {}}]}, "simulated_window_up_to_400_°C": {"rev-vdW-DF2": "none", "r²SCAN+rVV10": "none", "optB88-vdW": "none", "RPBE": "none", "agreement": "No functional has one.", "rev-vdW-DF2, if every adsorbate crowds every other": "none"}}